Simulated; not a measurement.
{"formula": "K5ThF9", "space_group": "Cmc2_1", "property": "Bader charges", "method": {"name": "r²SCAN, with Bader's analysis of the density", "program": "our DFT code", "known_error": "In our tests on over 100 crystals, our DFT code's and VASP's mean charges of an element differed by 0.01 e in the median, and by about 0.3 e at most, in perchlorates, where our DFT code's match a calculation with all the electrons."}, "notes": ["Sites are numbered by element in the order of the structure's list, and are given only where an element's atoms differ by 0.05 e or more.", "A Bader charge is not an oxidation state: in a salt it's usually smaller, and in an alloy it also counts how the atoms share the space.", "Our own script averages the atoms' charges, and gives any maximum of the density on a bond between two like atoms of a non-metal or metalloid to those atoms.", "The values leave out spin–orbit coupling.", "The remaining notes are on the crystal's structure and ground state.", "The gap of a halide in r²SCAN is typically 25 to 35% too narrow, by our tests."], "values": {"mean_charges_e": {"K": 0.89, "Th": 2.99, "F": -0.83}, "charges_of_unlike_sites_e": {"F1": -0.87, "F2": -0.83, "F3": -0.83, "F4": -0.82, "F5": -0.81, "F6": -0.82, "F7": -0.82}, "mean_basin_volumes_Å3": {"K": 19.1, "Th": 16.5, "F": 16.4}}, "structure": {"cell": {"a": 7.865, "b": 12.745, "c": 10.553}, "sites": [["K", "4a", 0, 0.0779, 0], ["K", "8b", 0.2406, 0.1398, 0.3432], ["K", "8b", 0.2487, 0.3979, 0.1895], ["Th", "4a", 0, 0.338, 0.5421], ["F", "4a", 0, 0.0204, 0.2503], ["F", "4a", 0, 0.1495, 0.5143], ["F", "4a", 0, 0.2503, 0.7439], ["F", "4a", 0, 0.3021, 0.3279], ["F", "4a", 0, 0.4576, 0.7064], ["F", "8b", 0.1833, 0.4713, 0.4739], ["F", "8b", 0.2246, 0.2222, 0.0609]], "relaxed_in": "r²SCAN", "starting_structure": "a measured one from the Crystallography Open Database"}, "ground_state": {"method": "r²SCAN", "program": "our DFT code", "energy_above_hull_meV_per_atom": 3, "magnetic_order": "none"}, "run_times": {"this_property": ["Our DFT code, r²SCAN single point with Bader charges (30 atoms, 96 k-points): 23 s on 16 vCPUs (AMD EPYC)."]}}